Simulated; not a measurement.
{"property": "energy of a planar fault in a random alloy", "host": "Cu", "host_structure": "fcc", "alloy": "Cu(1−x)Ga(x) at x = 0.083", "fault": "intrinsic stacking fault on (1 1 1)", "series": ["The intrinsic stacking fault on (1 1 1) in fcc Cu(1−x)Ga(x)", "The intrinsic stacking fault on (1 1 1) in fcc Cu with a guest on a twelfth of the sites of Cu"], "definition": "The energy is the excess over the same cell before it slips, for each unit of area. It's the mean over six planes, each slipped in turn, with no atoms changing places, and so with no segregation. The alloy is taken as random, in the host's structure, and needn't be stable so.", "method": "r²SCAN, with plane waves and PAW, in a leaning periodic cell of 72 atoms with no vacuum, and one fault in its 12 Å. The cell is a special quasirandom one of our own making, with as many guests in each plane, annealed so that their pairs, and the changes in those on slipping, are near a random alloy's. Its volume and atoms were relaxed. After each slip the atoms and the cell's height relaxed again. The plane waves faded out smoothly about a cutoff of 450 eV, with Gaussian smearing of 0.2 eV, and energies are taken to zero width. It was relaxed on 3×3×2 k-points, and its energy is on 6×6×4. The DFT code's search for lower electronic states ran on each final structure, on the coarser mesh, and included magnetic ones. PBEsol and RPBE repeated every slip as single points on r²SCAN's structures, at 360 and 360 eV. The structures were scaled by 0.997 for PBEsol and 1.027 for RPBE, which brings the pure host to that functional's own volume. There is no spin–orbit coupling, and no vibration or temperature. r²SCAN took 3 such cells, from different seeds, and the energy is their mean. The other methods took the first alone, and add r²SCAN's change from that to the mean. The details below are the first's.", "known_errors": "The changes from the pure host missed their check against six measured alloys, of Cu, Ag, Ni and Ge. All fell, as measured, but five fell too far, and the median error was 91% (19 mJ/m²). In Cu that can take the energy below zero, where the measured ones stay positive. The one semiconductor was GeSi, whose measured change is within its own error. Real alloys needn't be random. Denser k-meshes moved three metallic alloys' energies by about 2 mJ/m² or less, which is up to a third of a small one. Six pure metals in this short cell were within 3 mJ/m² of their own records, which is 16% for Ag. Dilute cells from different seeds can be alike, and then understate the error. ", "fault_energy_mJ_per_m2": {"r2SCAN": 5.4, "PBEsol": 1.5, "RPBE": 6.1}, "agreement": "A method is within 3 of zero, so the sign is unsure. They span 4.6, or 106% of their mean size.", "by_cell_r2SCAN_mJ_per_m2": [6.5, 4.6, 5.1], "by_slip_mJ_per_m2": {"r2SCAN": [5.8, 4.3, -30.3, 51.5, 6.4, 1.2], "PBEsol": [1.7, 0.4, -34.1, 48.5, 1.9, -2.7], "RPBE": [7.1, 5.7, -21.5, 43.1, 6.0, 2.5]}, "standard_deviation_of_single_slips_r2SCAN_mJ_per_m2": 26.1, "at_the_fault_r2SCAN": {"on_the_coarser_mesh_mJ_per_m2": 14.1, "expansion_along_the_normal_ang": 0.0, "bonds_across_a_plane": {"Cu–Cu": {"count": 30.3, "mean_ang": 2.548}, "Cu–Ga": {"count": 5.3, "mean_ang": 2.551}, "Ga–Ga": {"count": 0.3, "mean_ang": 2.672}}}, "before_the_slip_r2SCAN": {"a_ang": 3.601, "a_over_the_host's": 1.0071, "bonds_in_the_cell": {"Cu–Cu": {"count": 362.0, "mean_ang": 2.543}, "Cu–Ga": {"count": 68.0, "mean_ang": 2.558}, "Ga–Ga": {"count": 2.0, "mean_ang": 2.705}}, "mean_bader_charges_e": {"Cu": -0.02, "Ga": 0.25}, "cell_ang": [[7.639, -4.41, 0.0], [0.0, 8.821, 0.0], [0.0, 0.0, 12.475]], "atoms_ang": ["Cu 1.261 0.736 1.059", "Cu 2.539 2.944 1.045", "Cu 3.805 0.747 1.055", "Cu 5.079 2.948 1.031", "Ga 6.361 0.737 1.043", "Cu 0.001 7.351 1.046", "Cu 1.280 5.140 1.037", "Cu 2.533 -1.481 1.047", "Cu 3.793 5.132 1.002", "Cu 5.077 -1.473 1.026", "Cu 6.371 -3.685 1.025", "Cu 0.005 2.929 1.045", "Cu 2.540 1.469 3.115", "Cu 3.802 3.653 3.118", "Cu 5.082 1.471 3.136", "Cu 6.369 3.654 3.117", "Cu 0.005 5.881 3.136", "Cu 1.270 -0.737 3.116", "Cu 2.522 5.876 3.117", "Cu 3.802 -0.726 3.113", "Ga 5.050 -2.973 3.053", "Cu 6.364 -0.736 3.132", "Cu 0.005 1.462 3.120", "Cu 1.276 3.674 3.118", "Cu 0.011 -0.026 5.185", "Cu 1.305 2.219 5.179", "Cu 2.572 -0.010 5.164", "Cu 3.833 2.212 5.193", "Cu 5.094 0.021 5.208", "Cu 6.370 2.203 5.202", "Cu 0.019 4.432 5.207", "Cu 1.283 6.610 5.192", "Cu 2.553 4.415 5.202", "Cu 3.819 -2.204 5.198", "Cu 5.097 4.400 5.203", "Ga 6.404 -2.181 5.254", "Ga 1.331 0.707 7.226", "Cu 2.572 2.961 7.268", "Cu 3.853 0.739 7.274", "Cu 5.101 2.939 7.276", "Cu 6.376 0.743 7.284", "Cu 0.001 7.326 7.269", "Cu 1.284 5.149 7.278", "Cu 2.567 -1.493 7.270", "Cu 3.824 5.142 7.280", "Cu 5.091 -1.463 7.291", "Cu 6.362 -3.695 7.294", "Cu 0.030 2.966 7.308", "Cu 2.554 1.492 9.348", "Cu 3.822 3.682 9.351", "Cu 5.094 1.480 9.345", "Cu 6.350 3.660 9.363", "Cu -0.001 5.881 9.352", "Cu 1.263 -0.751 9.347", "Cu 2.545 5.877 9.346", "Cu 3.821 -0.735 9.348", "Cu 5.062 -2.938 9.358", "Cu 6.350 -0.707 9.359", "Ga -0.051 1.500 9.415", "Cu 1.285 3.701 9.370", "Cu -0.017 -0.015 11.456", "Cu 1.271 2.224 11.461", "Ga 2.548 -0.002 11.448", "Cu 3.819 2.226 11.424", "Cu 5.094 0.003 11.419", "Cu 6.361 2.211 11.420", "Cu 0.003 4.413 11.431", "Cu 1.268 6.600 11.424", "Cu 2.544 4.412 11.427", "Cu 3.818 -2.219 11.426", "Cu 5.083 4.409 11.434", "Cu 6.342 -2.199 11.460"]}, "run_times": ["r²SCAN relaxation of the perfect crystal, in the DFT code (1 atoms): 12 s on 8 vCPUs (AMD EPYC).", "r²SCAN relaxation and single point of the perfect alloy, in the DFT code, 3 runs (72 atoms): 678 to 723 s each on 16 vCPUs (AMD EPYC).", "r²SCAN relaxation and single point of the alloy, slipped on one plane, in the DFT code, 18 runs (72 atoms): 460 to 704 s each on 16 vCPUs (AMD EPYC).", "PBEsol search for the perfect crystal's volume, in the DFT code (1 atoms): 4 s on 8 vCPUs (AMD EPYC).", "PBEsol single points on r²SCAN's structures, in the DFT code, 7 runs (72 atoms): 185 to 251 s each on 16 vCPUs (AMD EPYC).", "RPBE search for the perfect crystal's volume, in the DFT code (1 atoms): 6 s on 8 vCPUs (AMD EPYC).", "RPBE single points on r²SCAN's structures, in the DFT code, 7 runs (72 atoms): 162 to 228 s each on 16 vCPUs (AMD EPYC)."]}